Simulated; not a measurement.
{"formula": "Li4SrP2", "space_group": "R-3m", "property": "point defect", "of": {"defect": "Li on Sr's site"}, "method": {"name": "r²SCAN supercell at one k-point, searched from several starting structures in PBEsol, corrected for its size, and set against HSE06's band edges", "program": "VASP 6.6.1, with our DFT code for the band edges and the permittivity, and pydefect 0.10.1 for the correction"}, "notes": ["Charges from +1 to −1 were calculated, in a supercell of 49 atoms whose images lie 10.2 Å apart. There, at one mean-value k-point, away from Γ, VASP relaxed ten defect structures with PBEsol, and then, with r²SCAN, the best at each charge that the defect held. A relaxation stops, often at its first step in the second functional, once it is predicted to gain under 4 meV more in the first or 8 meV in the second, and that gain is counted. One that runs out of steps may have up to 50 meV left. The size correction (after Kumagai and Oba) uses a static permittivity of 13.2 to 17.6 by axis.", "Aligned by the mean electrostatic potential, HSE06's valence-band top lies 0.31 eV below r²SCAN's, and its conduction-band bottom 0.04 eV below r²SCAN's, whose gap is 1.38 eV with the supercell's settings. Unless it is said below, a deep level stays put while those edges move, so its depth changes by that edge's shift.", "Only the nearest neighbours are listed, so longer bonds may be left out.", "The remaining notes are on the crystal's structure and ground state.", "The gap in r²SCAN is typically 20 to 30% too narrow, by our tests."], "caution": "Some of these results are doubtful; see the notes after them.", "structure": {"cell": {"a": 4.284, "c": 23.526}, "sites": [["Li", "6c", 0, 0, 0.1377], ["Li", "6c", 0, 0, 0.4298], ["Sr", "3a", 0, 0, 0], ["P", "6c", 0, 0, 0.2458]], "relaxed_in": "r²SCAN", "starting_structure": "a calculated one from the Materials Project"}, "values": {"host_band_gap_eV": 1.65, "stable_charges": [0, -1], "transition_levels": [{"charges": "0/-1", "above_valence_band_eV": 0.04, "below_conduction_band_eV": 1.61, "kind": "shallow acceptor"}], "formation_energy_with_fermi_level_at_valence_band_top_eV": {"0": 1.55, "-1": 1.59}, "formation_energy_with_fermi_level_in_mid_gap_eV": 0.77, "growth_for_these_energies": {"favours_the_defect": "most", "chemical_potentials_from_elements_at_0_K_eV": {"Li": -0.92, "Sr": -2.2}, "in_equilibrium_with": ["solid Li₃P from the Materials Project", "solid Li₂SrP₂ from OQMD"]}, "opposite_growth": {"chemical_potentials_from_elements_at_0_K_eV": {"Li": 0.0, "Sr": -0.18}, "in_equilibrium_with": ["elemental Li", "solid LiSrP from the Materials Project"], "adds_to_formation_energy_eV": 1.1}}, "ground_state": {"method": "r²SCAN", "program": "our DFT code", "energy_above_hull_meV_per_atom": 0, "magnetic_order": "none"}, "notes_on_the_results": {"notes": ["The level (0/−1) is shallow: no deeper state of its hole was found by a search that began in PBEsol, and a hydrogen-like model with a calculated band mass of 0.7 free-electron masses binds it by roughly 0.045 eV.", "At a charge of −1, it has 8 Li at 3.13 to 3.22 Å, 6 P at 3.22 to 3.27 Å and 6 Sr at 4.25 to 4.29 Å, where Sr had 6 P at 3.22 Å, 8 Li at 3.24 to 3.36 Å and 6 Sr at 4.28 Å.", "With the Fermi level at the valence-band top, the formation energy is 2.53 eV at a charge of +1. By these runs that charge is never stable, and in a larger cell the defect may not keep it.", "With the Fermi level less than 0.06 eV below the conduction-band bottom its energy is below zero, so it would form until it had pushed the Fermi level back."], "on_the_method": {"known_error": "This sort of defect wasn't checked systematically, but donors' levels deeper than 0.1 eV were 0.4 eV from measured ones on average, and anion vacancies' 0.6 eV; formation energies were 0.5 eV off for Schottky and Frenkel pairs, nearly all in halides, and a like calculation of neutral oxygen vacancies was 0.8 eV off."}}, "run_times": {"this_property": ["Our DFT code, r²SCAN single point (7 atoms, 81 k-points): 5 s on 4 vCPUs (AMD EPYC).", "Our DFT code, HSE06 single point with band energies (7 atoms, 196 k-points, bands at 1 k-point): 28 s on 16 vCPUs (Intel Xeon).", "Our DFT code, r²SCAN single point with band energies (7 atoms, 196 k-points, bands at 4 k-points): 3 s on 4 vCPUs (AMD EPYC).", "Our DFT code, r²SCAN DFPT Γ-point phonons, permittivity and Born charges with their ground state (7 atoms, 196 k-points, further k-points of its own for the field's response): 18 s on 16 vCPUs (AMD EPYC).", "pydefect, finite-size charge corrections, 10 runs: 2 to 4 s each on 4 vCPUs, summing to 22 s.", "Its runs, timed or not, include those on the perfect crystal, and any on an element, but not those behind its hull of competing phases."]}}